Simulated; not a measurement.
{"formula": "V12Al3C8", "space_group": "P6_3/mcm", "property": "plasma frequency and Fermi velocity", "method": {"name": "r²SCAN", "program": "The DFT code and BoltzTraP2 26.3.1", "known_error": "In our tests on 28 metals, its plasma frequencies missed the measured ones by 13% in the median and were mostly too high, most of all in the magnets Fe and FeSn, at 1.7 and 2.6 times the measured."}, "notes": ["BoltzTraP2 interpolated the bands from 280 irreducible k-points. The sums over the Fermi surface are at 300 K, without spin–orbit coupling. The plasma frequency is Drude's, unscreened. All electrons are taken to have one mean free path λ, which isn't calculated. Correlations that make electrons heavier are left out."], "structure": {"cell": {"a": 5.035, "c": 22.597}, "sites": [["V", "4e", 0, 0, 0.1527], ["V", "8h", "1/3", "2/3", 0.1561], ["V", "12k", 0.3551, 0, 0.0545], ["Al", "6g", 0.3289, 0, 0.25], ["C", "4d", "1/3", "2/3", 0], ["C", "12k", 0.3332, 0, 0.6065]], "relaxed_in": "r²SCAN", "starting_structure": "a calculated one from the Materials Project"}, "values": {"plasma_frequency_eV": 2.74, "rms_fermi_velocity_1e5_m_per_s": 2.6, "resistivity_times_mean_free_path_1e-16_ohm_m2": 18.7, "lowest_plasma_frequency_eV": 1.12, "highest_plasma_frequency_eV": 3.26, "resistivity_times_mean_free_path_along_best_axis_1e-16_ohm_m2": 13.5, "resistivity_times_mean_free_path_along_worst_axis_1e-16_ohm_m2": 81.5}, "ground_state": {"method": "r²SCAN", "program": "dft", "energy_above_hull_meV_per_atom": 0, "magnetic_order": "none"}, "notes_on_the_results": {"notes": ["The plasma frequency is 3.26 eV in the ab plane and 1.12 along c, with a root mean square of 2.74. On their own k-mesh, these sums have 0.46 states per eV and atom at the Fermi level.", "The resistivity times λ is 13.5 × 10⁻¹⁶ Ω m² in the ab plane and 81.5 along c, with a harmonic mean of 18.7."]}, "run_times": {"this_property": ["r²SCAN single point with band energies, 7 runs (46 atoms, 128 k-points): from 24 s (bands at 42 k-points) to 2.5 min (bands at 280 k-points) on 16 vCPUs (AMD EPYC), summing to 10 min.", "BoltzTraP2, band interpolation and Boltzmann transport, 4 runs (46 atoms, 15 bands): from 3 s (42 irreducible k-points) to 5 s (280 irreducible k-points) on 4 vCPUs (Intel Xeon), summing to 17 s.", "Together these used 2.7 vCPU-hours."]}}